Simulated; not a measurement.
{"formula": "Zr6Cu7Zn16", "space_group": "Fm-3m", "property": "plasma frequency and Fermi velocity", "method": {"name": "r²SCAN", "program": "The DFT code and BoltzTraP2 26.3.1", "known_error": "In our tests on 28 metals, its plasma frequencies missed the measured ones by 13% in the median and were mostly too high, most of all in the magnets Fe and FeSn, at 1.7 and 2.6 times the measured."}, "notes": ["BoltzTraP2 interpolated the bands from 145 irreducible k-points. The sums over the Fermi surface are at 300 K, without spin–orbit coupling. The plasma frequency is Drude's, unscreened. All electrons are taken to have one mean free path λ, which isn't calculated. Correlations that make electrons heavier are left out."], "structure": {"cell": {"a": 11.995}, "sites": [["Zr", "24e", 0.3033, 0, 0], ["Cu", "4a", 0, 0, 0], ["Cu", "24d", 0, 0.25, 0.25], ["Zn", "32f", 0.12, 0.12, 0.12], ["Zn", "32f", 0.3319, 0.3319, 0.3319]], "relaxed_in": "r²SCAN", "starting_structure": "a calculated one from the Materials Project"}, "values": {"plasma_frequency_eV": 2.39, "rms_fermi_velocity_1e5_m_per_s": 2.81, "resistivity_times_mean_free_path_1e-16_ohm_m2": 30.0}, "ground_state": {"method": "r²SCAN", "program": "dft", "energy_above_hull_meV_per_atom": 0, "magnetic_order": "none"}, "notes_on_the_results": {"notes": ["On their own k-mesh, these sums have 0.41 states per eV and atom at the Fermi level."]}, "run_times": {"this_property": ["r²SCAN single point with band energies, 7 runs (29 atoms, 5×5×5 k-mesh): from 12 s (bands at 16 k-points) to 2.1 min (bands at 320 k-points) on 16 vCPUs (AMD EPYC), summing to 6.1 min.", "BoltzTraP2, band interpolation and Boltzmann transport, 4 runs (29 atoms, 12 bands): from 2 s (29 irreducible k-points) to 4 s (145 irreducible k-points) on 4 vCPUs (AMD EPYC), summing to 13 s.", "Together these used 99 vCPU-minutes."]}}